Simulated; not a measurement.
{"formula": "C14H14Cu2I2N4", "space_group": "P-1", "property": "electric field gradients and quadrupole couplings", "method": {"name": "r²SCAN+rVV10", "program": "dft", "known_error": "In our tests on 74 crystals, 83 quadrupole couplings of various elements lay typically 10% from the measured ones, and within 25% four times in five, though small ones can be far off."}, "notes": ["The gradients are for atoms at rest. Vzz is the tensor's principal value of largest size. A coupling is the size of eQVzz/h, for the isotope's tabulated quadrupole moment Q (Stone, IAEA, INDC(NDS)-0833, 2021). A site's number counts its element's sites in the structure's order.", "Spin–orbit coupling is left out, which can move the gradients at and beside I. In our tests it moved some heavy elements' by next to nothing, and Bi's in Bi₂Se₃ by over half.", "Our tests had no ²H, and no ¹⁴N in a molecule. Where water or a CH₃, NH₃ or NH₄ group turns, a measured coupling is an average, and can be far smaller.", "The remaining notes are on the crystal's structure and ground state.", "r²SCAN binds monovalent Cu in halides too weakly against divalent Cu and the metal, by 0.3 to 0.5 eV for each Cu atom in our tests against measurement. So it makes the real CuCl, CuBr and CuI unstable, and halides with less Cu too stable.", "r²SCAN+rVV10 puts Cu's and Ag's filled d levels too high, so such a compound's gap is typically 0.6 to 1.1 eV too narrow, and can close."], "caution": "Some of these results are doubtful; see the notes after them.", "structure": {"cell": {"a": 7.659, "b": 8.025, "c": 8.108, "alpha": 117.74, "beta": 89.98, "gamma": 109.75}, "sites": [["Cu", "2i", 0.1635, 0.397, 0.3694], ["C", "2i", 0.0423, 0.0198, 0.9226], ["C", "2i", 0.1561, 0.0117, 0.3183], ["C", "2i", 0.3165, 0.0589, 0.6138], ["C", "2i", 0.3119, 0.1197, 0.4789], ["C", "2i", 0.3869, 0.6605, 0.2271], ["C", "2i", 0.4676, 0.1754, 0.7657], ["C", "2i", 0.4669, 0.283, 0.4939], ["N", "2i", 0.099, 0.1061, 0.2519], ["N", "2i", 0.3831, 0.611, 0.3651], ["H", "2i", 0.0881, 0.182, 0.9673], ["H", "2i", 0.0874, 0.8461, 0.2553], ["H", "2i", 0.1635, 0.9744, 0.8992], ["H", "2i", 0.204, 0.9239, 0.5989], ["H", "2i", 0.2656, 0.5695, 0.1119], ["H", "2i", 0.477, 0.1387, 0.8774], ["H", "2i", 0.4749, 0.3228, 0.3825], ["I", "2i", 0.1418, 0.5501, 0.7432]], "relaxed_in": "r²SCAN+rVV10", "starting_structure": "a measured one from the Crystallography Open Database"}, "values": {"sites": {"Cu": {"Vzz_1e21_V_per_m2": -5.73, "asymmetry": 0.22, "Vzz_axis": "at 20° to its shortest bond (to N)", "isotope": "63Cu", "quadrupole_coupling_size_MHz": 30.5, "highest_NQR_line_MHz": 15.4}, "C1": {"Vzz_1e21_V_per_m2": 2.58, "asymmetry": 0.54}, "C2": {"Vzz_1e21_V_per_m2": 3.24, "asymmetry": 0.34}, "C3": {"Vzz_1e21_V_per_m2": 3.59, "asymmetry": 0.07}, "C4": {"Vzz_1e21_V_per_m2": 2.53, "asymmetry": 0.34}, "C5": {"Vzz_1e21_V_per_m2": 2.96, "asymmetry": 0.92}, "C6": {"Vzz_1e21_V_per_m2": 2.98, "asymmetry": 0.05}, "C7": {"Vzz_1e21_V_per_m2": 2.93, "asymmetry": 0.78}, "N1": {"Vzz_1e21_V_per_m2": -6.03, "asymmetry": 0.15, "isotope": "14N", "quadrupole_coupling_size_MHz": 2.98, "highest_NQR_line_MHz": 2.35}, "N2": {"Vzz_1e21_V_per_m2": -6.56, "asymmetry": 0.22, "isotope": "14N", "quadrupole_coupling_size_MHz": 3.24, "highest_NQR_line_MHz": 2.61}, "H1": {"Vzz_1e21_V_per_m2": 2.62, "asymmetry": 0.07, "isotope": "2H", "quadrupole_coupling_size_MHz": 0.181, "highest_NQR_line_MHz": 0.139}, "H2": {"Vzz_1e21_V_per_m2": 2.56, "asymmetry": 0.09, "isotope": "2H", "quadrupole_coupling_size_MHz": 0.177, "highest_NQR_line_MHz": 0.137}, "H3": {"Vzz_1e21_V_per_m2": 2.66, "asymmetry": 0.05, "isotope": "2H", "quadrupole_coupling_size_MHz": 0.184, "highest_NQR_line_MHz": 0.141}, "H4": {"Vzz_1e21_V_per_m2": 2.77, "asymmetry": 0.05, "isotope": "2H", "quadrupole_coupling_size_MHz": 0.191, "highest_NQR_line_MHz": 0.146}, "H5": {"Vzz_1e21_V_per_m2": 2.75, "asymmetry": 0.07, "isotope": "2H", "quadrupole_coupling_size_MHz": 0.19, "highest_NQR_line_MHz": 0.146}, "H6": {"Vzz_1e21_V_per_m2": 2.85, "asymmetry": 0.05, "isotope": "2H", "quadrupole_coupling_size_MHz": 0.197, "highest_NQR_line_MHz": 0.151}, "H7": {"Vzz_1e21_V_per_m2": 2.75, "asymmetry": 0.08, "isotope": "2H", "quadrupole_coupling_size_MHz": 0.19, "highest_NQR_line_MHz": 0.147}, "I": {"Vzz_1e21_V_per_m2": -15.9, "asymmetry": 0.21, "isotope": "127I", "quadrupole_coupling_size_MHz": 264, "highest_NQR_line_MHz": 78.5}}}, "ground_state": {"method": "r²SCAN+rVV10", "program": "dft", "energy_above_hull_meV_per_atom": 225, "magnetic_order": "none"}, "notes_on_the_results": {"notes": ["By Löwdin's projections, Cu's d orbitals hold 9.75 electrons, and dxy + dx²−y² − (dxz + dyz)/2 − dz² is +0.13, with z along the axis of Vzz. These counts move charge from anions to cations, so they compare only between sites with like neighbours, and to about 0.03 electron. A positive imbalance makes Vzz more positive, but uneven p orbitals, which aren't counted, often outweigh it.", "Where the asymmetry is near 1, Vzz's sign and axis say little."]}, "run_times": {"this_property": ["r²SCAN+rVV10 single point with electric field gradients (36 atoms, 100 k-points): 16 s on 16 vCPUs (AMD EPYC).", "r²SCAN+rVV10 single point (36 atoms, 100 k-points): 29 s on 16 vCPUs (AMD EPYC).", "Together these used 12 vCPU-minutes."]}}